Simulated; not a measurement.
{"formula": "Sr4CuAu3", "space_group": "Pmm2", "property": "Mössbauer parameters", "of": {"nucleus": "197Au"}, "method": {"name": "r²SCAN", "program": "dft", "known_error": "Those of linear gold(I) were 11 to 38% too small, and those of square-planar gold(III) up to 1.9 mm/s off, most of all where the measured one is near zero."}, "notes": ["Spin–orbit coupling is left out, which can move the gradients at and beside Au. In our tests it moved some heavy elements' by next to nothing, and Bi's in Bi₂Se₃ by over half.", "Where the asymmetry is near 1, the signs and Vzz's axis say little.", "The line was fitted to shifts from −1.47 to +2.45 mm/s, so one outside that range may be further off."], "values": {"sites": {"Au1": {"isomer_shift_mm_per_s": null, "quadrupole_splitting_mm_per_s": 1.96, "Vzz_1e21_V_per_m2": 16.5, "asymmetry": 0.87, "Vzz_axis": "along a"}, "Au2": {"isomer_shift_mm_per_s": null, "quadrupole_splitting_mm_per_s": 1.34, "Vzz_1e21_V_per_m2": 12.2, "asymmetry": 0.46, "Vzz_axis": "along a"}, "Au3": {"isomer_shift_mm_per_s": null, "quadrupole_splitting_mm_per_s": 1.35, "Vzz_1e21_V_per_m2": 12.5, "asymmetry": 0.33, "Vzz_axis": "along a"}}}, "structure": {"cell": {"a": 4.375, "b": 4.618, "c": 11.569}, "sites": [["Sr", "1a", 0, 0, 0], ["Sr", "1b", 0, 0.5, 0.2792], ["Sr", "1c", 0.5, 0, 0.4993], ["Sr", "1d", 0.5, 0.5, 0.7777], ["Cu", "1a", 0, 0, 0.6962], ["Au", "1b", 0, 0.5, 0.5767], ["Au", "1c", 0.5, 0, 0.2168], ["Au", "1d", 0.5, 0.5, 0.0604]], "relaxed_in": "r²SCAN", "starting_structure": "a calculated one from the Alexandria database"}, "ground_state": {"method": "r²SCAN", "program": "dft", "energy_above_hull_meV_per_atom": 16, "magnetic_order": "none"}, "notes_on_the_results": {"notes": ["The parameters are for atoms at rest. Velocities are for the γ ray of 77.3 keV. The splitting has the sign of eQVzz, for the ground level's tabulated quadrupole moment Q of +547 mb (Stone, IAEA, INDC(NDS)-0833, 2021). A site's number counts its element's sites in the structure's order.", "At Au1 the isomer shift comes out as +6.61 mm/s.", "At Au2 the isomer shift comes out as +6.60 mm/s.", "At Au3 the isomer shift comes out as +6.55 mm/s.", "By Löwdin's projections in the DFT code, Au1's d orbitals hold 9.70 electrons, and dxy + dx²−y² − (dxz + dyz)/2 − dz² is 0.00, with z along the axis of Vzz; Au2's d orbitals hold 9.71 electrons, and dxy + dx²−y² − (dxz + dyz)/2 − dz² is 0.00, with z along the axis of Vzz; Au3's d orbitals hold 9.71 electrons, and dxy + dx²−y² − (dxz + dyz)/2 − dz² is 0.00, with z along the axis of Vzz. These counts move charge from anions to cations, so they compare only between sites with like neighbours, and to about 0.03 electron. A positive imbalance makes Vzz more positive, but uneven p orbitals, which aren't counted, often outweigh it.", "The isomer shift is against a source in Pt, from the density at the nucleus by a straight line that is fitted to the measured shifts of 12 sites. It misses those by nearly a fifth of their range, so the shift isn't given as a value."]}, "run_times": {"this_property": ["r²SCAN single point with electric field gradients (8 atoms, 1,680 k-points): 3.6 min on 4 vCPUs (Intel Xeon).", "r²SCAN single point with electric field gradients on a coarser k-mesh as a check (8 atoms, 792 k-points): 71 s on 4 vCPUs (Intel Xeon).", "r²SCAN single point (8 atoms, 384 k-points): 65 s on 4 vCPUs (AMD EPYC).", "Together these used 23 vCPU-minutes."]}}